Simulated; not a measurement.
{"formula": "Mg2Cu", "space_group": "Fddd", "property": "relaxed structure and ground state", "method": {"name": "OFR2", "program": "VASP 6.6.1", "in_general": "The crystal is relaxed with density functional theory in VASP, a plane-wave PAW code, using OFR2, a meta-GGA functional that takes the density's Laplacian in place of the orbitals' kinetic energy, with spin. DFT starts from a learned potential's guess (PET-MAD or PET-OMat) where that lies near the starting structure, and from the starting structure too where the guess goes far. A few collinear magnetic orders are tried wherever a moment survives, and the relaxation keeps the starting symmetry unless such an order lowers it. All this is at 0 K, for perfectly ordered crystals, without zero-point energy, spin–orbit coupling, a Hubbard U or long-range dispersion forces. VASP gives the energies, forces and stresses, and our own optimiser moves the atoms and the cell, with the stress corrected for the finite cutoff. In our tests 14 of 17 magnets with up to four atoms gave a result, for 4 to 38 core-hours each, and most larger ones hadn't after three hours on 16 CPUs. Its stress missed its energy's slope by enough to move the volumes of elemental H, Mn and Fe by 4 to 5%, and its forces on Zr were noisy by up to 0.08 eV/Å. Two elements that it doesn't take here converged in it to energies that seem too low by over 0.1 eV per atom, and a compound could do the same.", "caveats": ["In our tests this functional took one or more elements, which it isn't run on, to energies that seem too low by over 0.1 eV per atom. A compound could do the same."]}, "structure": {"origin_choice": 2, "cell": {"a": 5.192, "b": 8.877, "c": 18.079}, "sites": [["Mg", "16f", 0.125, 0.2912, 0.125], ["Mg", "16g", 0.125, 0.125, 0.5416], ["Cu", "16g", 0.125, 0.125, 0.2516]], "relaxed_in": "OFR2", "starting_structure": "a measured one from the Crystallography Open Database", "before_relaxation": {"space_group": "Fddd", "origin_choice": 2, "cell": {"a": 5.284, "b": 9.07, "c": 18.25}, "sites": [["Mg", "16f", 0.125, 0.286, 0.125], ["Mg", "16g", 0.125, 0.125, 0.536], ["Cu", "16g", 0.125, 0.125, 0.253]]}}, "values": {"volume_Å3_per_atom": 17.36, "density_g_per_cm3": 3.58, "formation_energy_eV_per_atom": -0.084, "band_gap_eV": 0.0, "magnetic_order": "none"}, "measured": ["Measured at an unlisted temperature: a = 5.284 Å, b = 9.070 Å and c = 18.250 Å (Zeitschrift für Metallkunde 42, 321, 1951; COD 1525235). The relaxed volume is 4.7% smaller. In the measured cell, the relaxed fractional coordinates put every atom within 0.11 Å of its measured place."], "notes_on_the_results": {"notes": ["Relaxed Mg₂Cu: space group Fddd, 12 atoms in the primitive cell, 17.36 Å³ per atom, 3.58 g/cm³", "Neighbours: Mg1 has 4 Cu (2 at 2.69 and 2 at 2.72 Å) and 11 Mg at 2.95 to 3.36 Å. Mg2 has 4 Cu (2 at 2.67 and 2 at 2.71 Å) and 11 Mg at 2.98 to 3.36 Å. Cu has 2 Cu at 2.57 Å and 8 Mg at 2.67 to 2.72 Å.", "Formation energy: −0.084 eV per atom, from hcp Mg (space group P6_3/mmc) and fcc Cu (space group Fm-3m).", "Magnetism: no moments. No lower state came from starting with parallel spins.", "Band gap (OFR2): none, so it is a metal. Its electrons could fill whole bands, but these overlap the next by at least 1.37 eV. The density of states at the Fermi level, averaged over about 0.1 eV, is 0.29 per eV per atom."]}, "run_times": {"this_calculation": ["VASP, OFR2 single point, 2 runs (12 atoms, light settings): 94 s (135 k-points) and 3.5 min (20 k-points, spin-polarised) on 4 vCPUs (AMD EPYC).", "VASP, OFR2 single point, 2 runs (12 atoms): 3.0 min (256 k-points) and 4.3 min (135 k-points, spin-polarised, light settings) on 16 vCPUs (AMD EPYC).", "The learned potential PET-OMat, finite-difference Hessian to precondition DFT's relaxation, 2 runs (12 atoms): 10 s each on 4 vCPUs (AMD EPYC).", "VASP, OFR2 relaxation, 2 runs (12 atoms): 6.6 min (96 k-points, 4 steps) and 6.8 min (256 k-points, 3 steps) on 16 vCPUs (AMD EPYC).", "VASP, OFR2 single point with band energies (12 atoms, 256 k-points, bands at 97 k-points): 10 min on 16 vCPUs (AMD EPYC).", "Together these used 8.7 vCPU-hours."]}}